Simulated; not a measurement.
{"formula": "Fe6Zn2Ga", "space_group": "C2/m", "property": "magnetic moments under pressure", "method": {"name": "r²SCAN, from cells of slightly less and more volume with the shape and atoms relaxed, at 0 K", "program": "dft", "known_error": "In our tests of r²SCAN on three strongly magnetic metals, the net moment's fall with pressure was within 12% of the measured one in two of them, but three times too small in YFe₂, and in 29 crystals whose d ln m/d ln V was 1 or more, another meta-GGA found no magnetic order in half, and typically differed by a factor of two in the rest."}, "notes": ["The remaining notes are on the crystal's structure and ground state.", "r²SCAN puts the magnetic metals Cr, Fe and Co too low in energy beside many of their compounds, so one that has been made can seem unstable, most of all where that element is among its competing phases.", "r²SCAN can give a metal moments that are too large, or that the real one lacks, and can choose the wrong order."], "caution": "Some of these results are doubtful; see the notes after them.", "values": {"log_moment_slope_with_log_volume": 0.63, "hydrostatic_bulk_modulus_GPa": 144}, "structure": {"cell": {"a": 4.46, "b": 13.061, "c": 4.315, "beta": 117.57}, "sites": [["Fe", "4i", 0.3483, 0, 0.1732], ["Fe", "8j", 0.1592, 0.3328, 0.3348], ["Zn", "4g", 0, 0.1651, 0], ["Ga", "2c", 0, 0, 0.5]], "relaxed_in": "r²SCAN", "starting_structure": "a calculated one from the Alexandria database"}, "ground_state": {"method": "r²SCAN", "program": "dft", "energy_above_hull_meV_per_atom": 88, "magnetic_order": "ferromagnetic"}, "notes_on_the_results": {"notes": ["With 2% less and more volume (steps of 0.02 in ln V), and the shape and atoms relaxed, in the same magnetic order, the pressure changes by +3.02 and −2.72 GPa, which is a bulk modulus of 144 GPa. Each 1% of volume changes a by 0.41%, b by 0.32% and c by 0.23%, and the angles too.", "The integral of the spin density's size, which is 1.95 μB per atom, changes by −1.27% when squeezed and by +1.26% when stretched, so d ln m/d ln V is 0.63. The net moment changes by −0.173 and +0.173 μB per formula unit.", "In this method a strain lowers the structure's energy, so it is mechanically unstable, and these results are for it with its symmetry kept."]}, "run_times": {"this_property": ["r²SCAN relaxation in a fixed cell, 9 runs (9 atoms, 864 k-points, spin-polarised): from 33 s (1 step) to 1.7 min (3 steps) on 16 vCPUs (Intel Xeon), summing to 9.4 min."]}}